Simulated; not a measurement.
{"formula": "Pr2MoB2O9", "space_group": "P-1", "property": "point defect", "of": {"defect": "Nb on Mo's site"}, "method": {"name": "HSE06 supercell at one k-point, with the atoms held where r²SCAN left them after a search in PBEsol, and corrected for its size", "program": "VASP 6.6.1, with our DFT code for the band gap and the permittivities, and pydefect 0.10.1 for the correction"}, "notes": ["Charges from +3 to −1 were calculated, in a supercell of 84 atoms whose images lie 10.0 Å apart. There, at one mean-value k-point, away from Γ, VASP relaxed 16 defect structures with PBEsol, and then, with r²SCAN, the best at each charge that the defect held. A relaxation stops, often at its first step in the second functional, once it is predicted to gain under 4 meV more in the first or 8 meV in the second, and that gain is counted. One that runs out of steps may have up to 50 meV left. The size correction (after Kumagai and Oba) uses a static permittivity of 9.6 to 11.4 by axis.", "VASP then ran HSE06 on four of the defect's structures and on the perfect cell, with the atoms held. Those are the states that were stable in r²SCAN or might become so, with any other spin that lay lowest in PBEsol but that neither of the two could hold, and the hybrid hasn't tested any other charge. The valence-band top is the perfect cell's highest level, moved by r²SCAN's step from its k-point to the true top, and the gap of 4.7 eV is HSE06's by our DFT code. The 4f electrons of Pr are held in the core, so any band edge, level or trapping that they would bring is left out.", "This Nb has no valence electron left to give once the defect's charge is −1, so at +1 the further holes are on the host's atoms. Only the nearest neighbours are listed, so longer bonds may be left out.", "The remaining notes are on the crystal's structure and ground state.", "Pr is calculated as trivalent, with its 4f electrons held in the core, so their moment and levels are left out. Its PAW file is pslibrary's, regenerated with an added f projector that was set by agreement with VASP.", "Pr's filled 4f level can really lie above the anions' bands, and narrow the gap greatly.", "The gap in r²SCAN is usually too narrow, unless a real 4f level lies inside it."], "caution": "Some of these results are doubtful; see the notes after them.", "values": {"host_band_gap_eV": 4.73, "stable_charges": [2, 1, -1], "transition_levels": [{"charges": "+2/+1", "above_valence_band_eV": 1.1, "below_conduction_band_eV": 3.63}, {"charges": "+1/-1", "above_valence_band_eV": 1.33, "below_conduction_band_eV": 3.41}]}, "structure": {"cell": {"a": 5.311, "b": 7.036, "c": 10.633, "alpha": 74.89, "beta": 76.24, "gamma": 73.38}, "sites": [["Pr", "2i", 0.1304, 0.4204, 0.3145], ["Pr", "2i", 0.3449, 0.2948, 0.9519], ["Mo", "2i", 0.4666, 0.7905, 0.4193], ["B", "2i", 0.0425, 0.9114, 0.1369], ["B", "2i", 0.2386, 0.7483, 0.8443], ["O", "2i", 0.0248, 0.7182, 0.1448], ["O", "2i", 0.0471, 0.6444, 0.8599], ["O", "2i", 0.1904, 0.9569, 0.8151], ["O", "2i", 0.1925, 0.3165, 0.5567], ["O", "2i", 0.2663, 0.9754, 0.0765], ["O", "2i", 0.2677, 0.7093, 0.5697], ["O", "2i", 0.3595, 0.0552, 0.378], ["O", "2i", 0.4211, 0.6729, 0.2993], ["O", "2i", 0.4897, 0.6366, 0.8656]], "relaxed_in": "r²SCAN", "starting_structure": "a measured one from the Crystallography Open Database"}, "ground_state": {"method": "r²SCAN", "program": "our DFT code", "energy_above_hull_meV_per_atom": 0, "magnetic_order_without_4f_moments": "none"}, "notes_on_the_results": {"notes": ["As the Fermi level rises through the gap, the defect's charge goes from +2 to +1, then −1. (+2/+1) lies 1.10 eV above the valence-band top and 3.63 eV below the conduction-band bottom. (+1/−1) lies 1.33 eV above the valence-band top and 3.41 eV below the conduction-band bottom. It takes more than one electron at once (negative U), and there the charge 0 lies 0.27 eV higher.", "Counting from the valence-band top, the study from r²SCAN's energies, in the same gap, has (+2/+1) at 0.95 eV; (+1/−1) at 1.28 eV.", "At a charge of −1, it has 4 O at 1.85 to 1.92 Å, where Mo had 4 O at 1.75 to 1.80 Å. At a charge of +1, it has 5 O at 1.85 to 2.25 Å, where Mo had 4 O at 1.75 to 1.80 Å, and lies 1.0 Å off the site, and one O atom has moved 1.5 Å off its site, and two O have formed a bond of 1.48 Å. At a charge of +2, with one unpaired electron and 94% of the atoms' spin on two O, it has 5 O at 1.81 to 2.20 Å, where Mo had 4 O at 1.75 to 1.80 Å, and lies 1.1 Å off the site, and one O atom has moved 1.4 Å off its site, and two O have formed a bond of 1.33 Å.", "At a charge of 0, HSE06 leaves a force of 1.0 eV/Å, net of any in the perfect cell, on an atom of a localised state that misses being stable by 0.27 eV, so that state might gain up to some tenths of an eV by relaxing.", "At a charge of −1 at least one starting structure didn't settle, or rearranged the whole cell, and is left out. Where Nb has a partly filled d or f shell, its levels are less sure, since its structures and spins come from semilocal functionals, and a hybrid too can misplace such a shell. A real Pr ion may take a hole itself, and turn tetravalent, so a state or level that has holes on other atoms may not be real.", "In the study in r²SCAN, the last hole at a charge of +2 is bound hardly more deeply, if at all, than one that traps itself in the perfect crystal, which gains 0.88 eV with its self-interaction avoided. So it may belong or pass to the host, and that charge may not be stable. In such a compound of Mo, HSE06's gap may be too wide as well as too narrow, and the levels' depths err with it."], "on_the_method": {"known_error": "Only two deep acceptors' levels were checked, which were 0.06 and 0.13 eV deeper than measured."}}, "run_times": {"this_property": ["Our DFT code, r²SCAN single point (28 atoms, 24 k-points): 22 s on 4 vCPUs (AMD EPYC).", "Our DFT code, HSE06 single point with band energies (28 atoms, 18 k-points, bands at 5 k-points): 2.9 min on 16 vCPUs (AMD EPYC).", "Our DFT code, r²SCAN single point with band energies (28 atoms, 64 k-points, bands at 4 k-points): 13 s on 16 vCPUs (AMD EPYC).", "Our DFT code, r²SCAN DFPT Γ-point phonons, permittivity and Born charges with their ground state (28 atoms, 24 k-points): 31 min on 16 vCPUs (AMD EPYC).", "pydefect, finite-size charge corrections, 19 runs: 2 to 4 s each on 4 vCPUs, summing to 52 s.", "Its runs, timed or not, include those on the perfect crystal, and the semilocal search for the defect's structures."]}}